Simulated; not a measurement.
{"formula": "CaMgIn4S8", "space_group": "R3m", "property": "dielectric response", "method": {"name": "r²SCAN perturbation theory, at 0 K", "program": "dft", "known_error": "In our tests against measurements, in r²SCAN, electronic permittivities of main-group and closed-shell compounds were typically 4% too high (65 crystals), and static ones under 20 were 4% off (85, mostly measured at room temperature)."}, "notes": ["In our tests on crystals that have gaps under 1.5 eV and no Pb or Bi, the electronic permittivity was up to 40% off.", "The indices and the reflectance, at normal incidence, hold well below the gap and above the vibrations, and the polarisability is by Clausius and Mossotti's relation. A single permittivity is a mean over directions, and the single index and the reflectance follow from the mean electronic permittivity. The principal indices are listed lowest first, and the birefringence is their spread.", "Tensors have x along a and y in the plane of a and b, and a Born tensor is that of the atom at its site's listed position, with a row for each direction of the field. An element's sites are numbered in the structure's order.", "The listed frequencies are harmonic, at Γ and transverse, with each degenerate set given once. Stability away from Γ wasn't calculated.", "The static permittivity is for a cell that keeps its shape, so it leaves out any part from a piezoelectric strain."], "caution": "Some of these results are doubtful; see the notes after them.", "values": {"static_permittivity": 12.9, "electronic_permittivity": 6.03, "ionic_permittivity": 6.92, "refractive_index": 2.45, "principal_refractive_indices": [2.414, 2.475, 2.475], "birefringence": 0.061, "reflectance_below_the_gap": 0.177, "electronic_polarisability_Å3_per_formula_unit": 49.5, "static_permittivity_tensor": [[13.1, 0, 0], [0, 13.1, 0], [0, 0, 12.6]], "electronic_permittivity_tensor": [[6.13, 0, 0], [0, 6.13, 0], [0, 0, 5.83]], "born_charges_e": [{"site": "Ca", "mean": 2.36, "tensor": [[2.3, 0, 0], [0, 2.3, 0], [0, 0, 2.47]]}, {"site": "Mg", "mean": 2.25, "tensor": [[1.96, 0, 0], [0, 1.96, 0], [0, 0, 2.84]]}, {"site": "In1", "mean": 3.39, "tensor": [[3.26, 0, 0], [0, 3.26, 0], [0, 0, 3.65]]}, {"site": "In2", "mean": 3.45, "tensor": [[3.91, -0.3, -0.26], [-0.3, 3.57, 0.15], [-0.14, 0.08, 2.89]]}, {"site": "S1", "mean": -2.21, "tensor": [[-2.15, 0, 0], [0, -2.15, 0], [0, 0, -2.31]]}, {"site": "S2", "mean": -2.61, "tensor": [[-2.13, 0, 0], [0, -2.13, 0], [0, 0, -3.57]]}, {"site": "S3", "mean": -2.42, "tensor": [[-2.86, 0.42, 0.5], [0.42, -2.38, -0.29], [0.59, -0.34, -2.03]]}, {"site": "S4", "mean": -2.09, "tensor": [[-2.21, 0.02, 0.18], [0.02, -2.18, -0.11], [0.26, -0.15, -1.88]]}], "infrared_active_frequencies_cm-1": [54, 78, 90, 98, 110, 118, 163, 175, 191, 200, 203, 219, 225, 240, 248, 259, 270, 273, 279, 322, 345, 358, 377], "permittivity_that_each_adds": [0.12, 0.0, 0.26, 0.31, 0.13, 0.19, 0.01, 0.05, 0.3, 3.0, 0.72, 0.14, 0.03, 0.04, 0.03, 0.13, 0.01, 0.52, 0.6, 0.0, 0.1, 0.23, 0.0], "other_optical_frequencies_cm-1": [46, 161, 224], "highest_polar_longitudinal_frequency_cm-1": 378}, "structure": {"cell": {"a": 7.781, "c": 18.93}, "sites": [["Ca", "3a", 0, 0, 0], ["Mg", "3a", 0, 0, 0.3747], ["In", "3a", 0, 0, 0.7592], ["In", "9b", 0.1617, 0.8383, 0.2141], ["S", "3a", 0, 0, 0.1391], ["S", "3a", 0, 0, 0.623], ["S", "9b", 0.1537, 0.8463, 0.4651], ["S", "9b", 0.1844, 0.8156, 0.9586]], "relaxed_in": "r²SCAN", "starting_structure": "a calculated one from the Alexandria database"}, "ground_state": {"method": "r²SCAN", "program": "dft", "energy_above_hull_meV_per_atom": 55, "magnetic_order": "none"}, "notes_on_the_results": {"notes": ["The k-mesh may be coarse for the vibrations. It wasn't refined further, since a small error in their forces would change the static permittivity by under 4%.", "The least direct gap is only 1.09 eV in r²SCAN, whose gaps are usually too narrow, so the electronic permittivity and the figures that grow with it may be too large. In our tests r²SCAN's ε∞ was 7% above measurement in GaAs, but 29% in Cu₂O, whose band edge has d states.", "Of the 6.92 that the ions add to the mean permittivity, 3.00 comes from the vibration at 200 cm⁻¹ (kinetic energy 71% S and 29% In), 0.72 from that at 203 cm⁻¹ (49% S, 30% In and 20% Ca) and 0.60 from that at 279 cm⁻¹ (84% S and 12% Mg). The lowest vibration that adds 0.1 or more is at 54 cm⁻¹ (76% In and 19% S), and adds 0.12. The polar vibrations' mean frequency, weighted by what each adds and taken over inverse squares, is 164 cm⁻¹.", "The lowest optical vibration's kinetic energy is 84% In and 16% S, and the highest one's 97% S.", "The remaining notes are on the crystal's structure and ground state.", "At its size, the gap in r²SCAN is typically 20 to 40% too narrow, by our tests, and can be under half the real one."]}, "run_times": {"this_property": ["r²SCAN DFPT Γ-point phonons, permittivity and Born charges with their ground state (14 atoms, 4×4×4 k-mesh, further k-points of its own for the field's response): 2.2 min on 16 vCPUs (Intel Xeon)."]}}